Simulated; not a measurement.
{"formula": "Li5Ni5Co2O12", "space_group": "C2", "property": "magnetic ground state among collinear orders", "method": {"name": "r²SCAN+U (U = 2.4 eV on Ni and 2.3 eV on Co)", "program": "dft", "known_error": "On oxides and halides with a U in our tests, it told rightly whether a magnet has a net moment or is an antiferromagnet in 158 of 184, missed measured ordered moments by 0.3 μB on average, and gave an order to 10 of 11 that really have none. Its competing phases and elements may have used any of our builds. Put on one zero, their energies agreed within 0.13 meV per atom in nine of ten, but about one magnetic run in fifty ended in another state."}, "notes": ["The moments are spins alone, and a site's is that within a sphere whose radius is about 0.4 of its atom's shortest bond.", "A label such as Ni1 counts that element's sites, in the structure's order.", "In our tests on oxides, the gap in r²SCAN with a U missed measured ones by 0.5 eV on average, and was about as often too wide as too narrow."], "caution": "Some of these results are doubtful; see the notes after them.", "structure": {"cell": {"a": 4.986, "b": 8.58, "c": 9.541, "beta": 99.63}, "sites": [["Li", "2a", 0, 0, 0], ["Li", "4c", 0.2439, 0.1689, 0.2485], ["Li", "4c", 0.2462, 1.0001, 0.7518], ["Ni", "2a", 0, 0.6622, 0], ["Ni", "2b", 0, 0.1697, 0.5], ["Ni", "2b", 0, 0.5082, 0.5], ["Ni", "4c", 0.2459, 0.8373, 0.2471], ["Co", "2a", 0, 0.3312, 0], ["Co", "2b", 0, 0.8397, 0.5], ["O", "4c", 0.1083, 0.4905, 0.8851], ["O", "4c", 0.1185, 0.9934, 0.3778], ["O", "4c", 0.1161, 0.6789, 0.3834], ["O", "4c", 0.132, 0.3456, 0.3873], ["O", "4c", 0.1372, 0.8209, 0.8873], ["O", "4c", 0.1203, 0.183, 0.8782]], "relaxed_in": "r²SCAN+U (U = 2.4 eV on Ni and 2.3 eV on Co)", "starting_structure": "a calculated one from the Materials Project"}, "values": {"magnetic_order": "ferromagnetic", "kind_of_order_is_decided_in_this_method": true, "net_moment_μB_per_formula_unit": 9.0, "magnetisation_T": 0.52, "site_moments_μB": {"Ni1": 1.22, "Ni2": 1.62, "Ni3": 1.29, "Ni4": 1.56, "Co1": 1.27, "O1": -0.07, "O2": 0.07, "O4": 0.04, "O5": -0.06, "O6": 0.04}, "list_of_orders": [{"order": "parallel spins", "energy_meV_per_magnetic_atom": 0}, {"order": "spins opposed in none of the Co2–Ni2 pairs at 2.83 Å, none of the Co1–Ni1 pairs at 2.84 Å, all of the Co2–Ni3 pairs at 2.84 Å, none of the Ni2–Ni3 pairs at 2.85 Å, none of the Ni1–Ni4 pairs at 3.99 Å, none of the Ni3–Ni4 pairs at 4.04 Å and all of the Ni2–Ni4 pairs at 4.06 Å (1.2 to 3.0 μB on Co)", "energy_meV_per_magnetic_atom": 123}, {"order": "spins opposed in all of the Co2–Ni2 pairs at 2.83 Å, none of the Co1–Ni1 pairs at 2.84 Å, all of the Co2–Ni3 pairs at 2.84 Å, none of the Ni2–Ni3 pairs at 2.85 Å, none of the Ni1–Ni4 pairs at 3.99 Å, none of the Ni3–Ni4 pairs at 4.04 Å and none of the Ni2–Ni4 pairs at 4.06 Å (1.3 to 3.0 μB on Co)", "energy_meV_per_magnetic_atom": 127}, {"order": "spins opposed in none of the Co2–Ni2 pairs at 2.83 Å, none of the Co1–Ni1 pairs at 2.84 Å, none of the Co2–Ni3 pairs at 2.84 Å, all of the Ni2–Ni3 pairs at 2.85 Å, all of the Ni1–Ni4 pairs at 3.99 Å, all of the Ni3–Ni4 pairs at 4.04 Å and all of the Ni2–Ni4 pairs at 4.06 Å (1.0 to 2.9 μB on Co)", "energy_meV_per_magnetic_atom": 176}]}, "ground_state": {"method": "r²SCAN+U", "program": "dft", "energy_above_hull_meV_per_atom": 42}, "notes_on_the_results": {"notes": ["By their coarse meshes of k-points, the list's energies can be several meV off.", "The search of magnetic orders also led to another form, with space group C2 and 8.31 Å³ per atom, which is 10 meV per atom lower, and which the energy above the hull doesn't count. That form is ferromagnetic, with moments of up to 1.63 μB within atomic spheres.", "The pairs that O bridges at over 140° are Ni–O–Ni at 3.99 to 4.06 Å (171 to 175°); and Co–O–Ni at 4.06 Å (173°).", "This is the lowest state, but for one that is told of below, found from 60 collinear starts. The list's distances and energies, per magnetic atom, are from rougher runs with fewer k-points, on the structure relaxed from parallel spins. With the two compared states relaxed and with the full k-points, the best other state (spins opposed in all of the Co2–Ni2 pairs at 2.83 Å, none of Co1–Ni1 at 2.84 Å, all of Co2–Ni3 at 2.84 Å, none of Ni2–Ni3 at 2.85 Å, none of Ni1–Ni4 at 3.99 Å, none of Ni3–Ni4 at 4.04 Å and none of Ni2–Ni4 at 4.06 Å) lies 67 meV per magnetic atom higher. The list leaves out further states, from +132 up. The atoms that count as magnetic here are all of the Ni and half of the Co.", "The best other state, which lay at +127 meV per magnetic atom in the rougher runs, has relaxed into a structure that differs from the ground state's by a strain of up to 1.3% and shifts of up to 0.13 Å. A start with parallel spins that is relaxed from there ends in another form, 10 meV per atom below the one whose results are given here. So the difference between the orders holds a change of structure, and isn't only a coupling of the spins.", "The electrons with a U may settle in several states, and this is the lowest that a search found in this cell. A run that starts from free atoms' orbitals, with high parallel spins, ends instead in another metallic state with moments of 2.6 μB. That lies 69 meV per atom above the lowest state that a search of the orbitals finds, with both on a starting guess that a learned potential had relaxed and DFT hadn't."]}}